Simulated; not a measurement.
{"material": "amorphous ZrO₂", "defect": "H in place of O", "method": "These results are calculated by density functional theory, in the hybrid HSE06 unless a key names another functional. The film is modelled by 6 periodic cells, with no surface, which were chosen from 12 for a low energy and a wide gap. First the learned potential PET-MAD-S 1.6 quenched them from the melt at about 70 K/ps, with springs to keep hot anions from pairing. r²SCAN then aged each by keeping whichever of over 100 local disturbances lowered it, and r²SCAN+rVV10 relaxed it to zero stress. Plain r²SCAN then relaxed its atoms once more. Each site is a random O atom of a cell. The film only relaxes about the defect, and isn't melted or annealed with it, so an impurity that was there during growth may be bonded otherwise. Our plane-wave PAW DFT code relaxed each charge at fixed volume and spin, first in r²SCAN (500 eV) from distorted starts and from the neighbouring charges' structures, and then in HSE06 (450 eV) from the best of those, at Γ. Spin–orbit coupling and zero-point motion are left out. Charged cells have Kumagai and Oba's correction, and vertical levels that of Gake et al., both in our own code, with the film's dielectric constants from perturbation theory in r²SCAN, at Γ in one to three of its cells.", "known_error": "In our tests, mostly on vacancies, H and main-group guests in oxides and nitrides, a site's thermodynamic level in HSE06 moved by 0.05 eV in VASP at the same structures (root mean square), by 0.2 in a cell four times as large, and by 0.2 with 60% more starts, which moved a mean of six sites by 0.1. Most hardly moved, and a few by 1 eV or more. Those starts moved HSE06's vertical levels by 0.4 eV, and formation energies in both HSE06 and r²SCAN by 0.2, apart from two sites in Si₃N₄. Where we compared them, HSE06's gaps of such cells lay from about 1.5 eV under measured ones (SiO₂ and AlN) to about 1 over (Nb₂O₅), so whether a level near an edge is in a real film's gap isn't settled.", "check_against_measurements": "In HSE06, eleven vertical levels in amorphous oxides were 0.9 eV from measured absorption, photoemission and detrapping energies (root mean square), which misses our bar of 0.6, though an absorption also has the attraction that these leave out. The error in a change was 1.2 eV, against 2.1 for predicting none. HSE06's thermodynamic levels in two silicate glasses failed against redox potentials in melts: under 80% of pairs were in order, and changes were worse than predicting none. A melt compensates each charge and these cells don't, and the errors follow the defect's charge, by about 1 eV for each unit.", "definitions": "A level is the Fermi level at which two relaxed charges are equal in energy, whatever barrier lies between them. A vertical level keeps the atoms of its first charge, and has no attraction between electron and hole. Each method's edges are its own highest filled and lowest empty levels of the same cell with nothing added. They can be tail states, and they and the film's own traps can lie on the miscoordinated atoms that a fast quench leaves. U is the level at which a charge gains an electron less that at which it loses one. It is given only at sites where every carrier is on or beside the defect, so its mean needn't be the difference of the mean levels. A carrier counts as spread if under about half of it lies in a sphere of 15 atoms' volume. So small a cell can't hold a shallow, hydrogen-like state. A state with no unpaired electron is spin-restricted. Each method has its own state of each charge, which is the lowest that it found, except that one with a spread carrier has to be 0.7 eV lower to count, and one with a carrier trapped elsewhere 0.5 eV. Charges that weren't tried can be lower, as the film itself can trap further carriers. A bond is any contact within 0.45 Å of the covalent radii's sum that no third atom bridges at over 80°. Formation energies have the Fermi level at the method's own valence edge, and exchange atoms with H₂ molecules and O₂ molecules. They leave out what the glass itself gained, where undoing the defect shows a gain. An atom's spin or share is that in its Voronoi cell.", "charges_tried": ["+1", "0", "−1"], "site": "3 of 6", "place_angstrom": [5.47, 4.79, 5.38], "bonds_of_the_O_that_was_there_in_r2scan": "Zr at 2.09, Zr at 2.11, Zr at 2.12, Zr at 2.53 Å", "the_host_cells_atoms_by_number_of_bonds_in_r2scan": {"O": {"2": 2, "3": 44, "4": 26}, "Zr": {"5": 1, "6": 14, "7": 17, "8": 4}}, "structure_before_relaxing_made_from_the_r2scan_host": {"lattice_angstrom": [[10.934, -0.122, 0.162], [-0.114, 11.28, 0.072], [0.161, 0.07, 10.862]], "positions_angstrom": {"O1": [3.13, 9.31, 3.2], "O2": [2.6, 5.38, 9.8], "O3": [10.8, 6.61, 10.31], "O4": [4.55, 7.03, 3.26], "O5": [2.62, 10.76, 8.12], "O6": [4.6, 0.75, 9.43], "O7": [3.43, 4.46, 2.07], "O8": [6.38, 7.21, 7.99], "O9": [10.29, 1.44, 11.53], "O10": [7.09, 6.42, 3.68], "O11": [6.81, 1.28, 4.74], "O12": [9.45, -0.11, 6.65], "O13": [0.7, 9.49, 3.93], "O14": [7.52, 9.7, 7.96], "O15": [8.4, 7.69, 9.93], "O16": [2.09, 2.19, 8.44], "O17": [2.09, 0.56, 2.9], "O18": [9.95, 2.79, 7.47], "O19": [8.09, 10.7, 4.19], "O20": [4.83, 9.09, 8.9], "O21": [7.8, 10.85, 10.19], "O22": [1.36, 7.56, 6.01], "O23": [4.35, 2.72, 0.36], "O24": [3.5, 4.63, 7.32], "O25": [9.49, 7.07, 3.08], "O26": [10.01, 9.75, 10.71], "O27": [7.24, 2.45, 10.12], "O28": [2.85, 8.97, 0.73], "O29": [9.56, 6.37, 6.43], "O30": [8.59, 5.69, 1.14], "O31": [11.3, 3.45, 9.98], "O32": [6.01, 9.33, 2.89], "O33": [0.92, 5.54, 1.14], "O34": [10.4, 11.09, 2.65], "O35": [4.42, 11.37, 4.52], "O36": [10.81, 5.21, 4.39], "O37": [1.76, 3.09, 3.58], "O38": [4.76, 0.81, 1.92], "O39": [8.69, 3.93, 5.16], "O40": [4.44, 7.04, 6.27], "O41": [0.84, 10.7, 6.16], "O42": [-0.87, 3.77, 2.12], "O43": [10.79, 1.36, 4.8], "O44": [3.03, 5.32, 4.55], "O45": [4.48, 3.01, 3.83], "O46": [6.97, 3.86, 3.37], "O47": [7.43, 1.69, 7.17], "O48": [7.08, 4.29, 7.31], "O49": [3.61, 6.7, 0.73], "O50": [1.58, 7.08, 3.39], "O51": [0.49, 8.33, 1.2], "O52": [8.52, -2.15, 1.88], "O53": [2.6, 1.38, 5.91], "O54": [9.32, 8.7, 5.12], "O55": [7.27, 0.68, 1.59], "O56": [3.28, 9.25, 5.98], "O57": [-0.09, 0.63, 8.6], "O58": [2.0, -0.06, 10.96], "O59": [5.85, 5.12, 1.22], "O60": [8.75, 4.98, 9.45], "O61": [4.89, 2.57, 6.55], "O62": [2.16, 8.43, 9.18], "O63": [5.61, 5.13, 9.49], "O64": [1.75, 2.48, 11.95], "O65": [5.15, 10.12, 0.27], "O66": [11.18, 5.35, 8.0], "O67": [6.61, 9.12, 5.47], "O68": [5.36, 10.92, 7.0], "O69": [6.27, 7.72, 11.27], "O70": [10.48, 8.63, 8.12], "O71": [1.26, 3.57, 6.27], "Zr72": [6.75, 3.14, 5.47], "Zr73": [9.7, 6.71, 8.46], "Zr74": [10.09, 10.6, 4.74], "Zr75": [8.11, 3.04, 8.47], "Zr76": [9.52, 7.8, 0.93], "Zr77": [0.22, 1.96, 2.57], "Zr78": [1.01, 1.56, 10.16], "Zr79": [1.61, 5.07, 3.0], "Zr80": [6.15, 0.06, 3.25], "Zr81": [8.96, -0.27, 1.03], "Zr82": [0.53, 1.47, 6.7], "Zr83": [10.26, 4.59, 0.39], "Zr84": [1.49, 9.95, 1.99], "Zr85": [1.77, 4.26, 8.33], "Zr86": [3.31, 3.48, 5.48], "Zr87": [4.24, 4.82, 10.97], "Zr88": [5.41, 5.53, 7.36], "Zr89": [6.99, 5.89, -0.26], "Zr90": [7.69, 8.39, 3.82], "Zr91": [8.64, 5.02, 3.35], "Zr92": [4.13, 0.97, 7.46], "Zr93": [3.44, 10.21, 9.93], "Zr94": [5.26, 5.06, 3.3], "Zr95": [5.36, 8.72, 6.94], "Zr96": [4.59, 8.38, 1.72], "Zr97": [3.38, 2.28, 2.22], "Zr98": [1.96, 7.23, 10.82], "Zr99": [10.34, 4.45, 6.24], "Zr100": [7.32, 11.15, 6.26], "Zr101": [2.62, 10.86, 4.73], "Zr102": [10.79, 7.36, 4.73], "Zr103": [9.37, 10.25, 8.75], "Zr104": [3.12, 7.51, 4.69], "Zr105": [1.57, 9.12, 7.35], "Zr106": [6.62, 9.15, 9.83], "Zr107": [5.93, 1.19, 10.98], "H108": [5.47, 4.79, 5.38]}}, "gap_in_hse06_ev": 5.15, "gap_in_r2scan_ev": 3.99, "levels": [{"charges": "+1/0", "above_valence_edge_in_hse06_ev": 4.44, "below_conduction_edge_in_hse06_ev": 0.71, "above_valence_edge_in_r2scan_ev": 3.62, "notes_on_hse06": ["Here a carrier lies mainly on the film's atoms beyond the defect's first neighbours at charge 0, in a trap that the film has anyway or that the defect made."]}, {"charges": "0/−1", "above_valence_edge_in_hse06_ev": 4.61, "below_conduction_edge_in_hse06_ev": 0.53, "above_valence_edge_in_r2scan_ev": 3.85, "notes_on_hse06": ["Here a carrier lies mainly on the film's atoms beyond the defect's first neighbours at charge 0 and −1, in a trap that the film has anyway or that the defect made."]}], "states_in_hse06": [{"charge": "+1", "unpaired_electrons": 0, "lowest_of_the_charges_tried_at_fermi_levels": "below 4.44 eV", "formation_energy_in_hse06_ev": 0.57, "formation_energy_in_r2scan_ev": 1.56, "correction_included_in_hse06_ev": 0.03, "bonds_of_the_added_H": "Zr at 2.08, Zr at 2.15, Zr at 2.22 Å", "unpaired_electrons_tried_in_either_method": [0], "starts": {"HSE06": 1, "r²SCAN": 7}, "largest_force_ev_per_angstrom": 0.029, "relaxed_positions_of_atoms_that_moved_over_0.15_angstrom": {"O48": [6.92, 4.29, 7.21], "O60": [8.63, 5.03, 9.33]}}, {"charge": "0", "unpaired_electrons": 1, "carriers": "some trapped elsewhere in the film", "lowest_of_the_charges_tried_at_fermi_levels": "above 4.44 eV and below 4.61 eV", "formation_energy_in_hse06_ev": 5.01, "formation_energy_in_r2scan_ev": 5.18, "bonds_of_the_added_H": "Zr at 2.08, Zr at 2.14, Zr at 2.23 Å", "atoms_with_most_spin": [{"atom": "Zr99", "spin": 0.31, "from_the_added_atom_angstrom": 4.9, "bonds": "O at 2.06, O at 2.10, O at 2.11, O at 2.13, O at 2.15, O at 2.15 Å"}, {"atom": "Zr73", "spin": 0.23, "from_the_added_atom_angstrom": 5.5, "bonds": "O at 2.03, O at 2.08, O at 2.19, O at 2.19, O at 2.22, O at 2.24 Å"}, {"atom": "Zr75", "spin": 0.11, "from_the_added_atom_angstrom": 4.3, "bonds": "O at 1.98, O at 2.01, O at 2.04, O at 2.08, O at 2.25 Å"}], "other_minima": [{"uncorrected_energy_over_this_in_hse06_ev": 0.55, "unpaired_electrons": 1, "carriers": "on or beside the defect"}], "unpaired_electrons_tried_in_either_method": [1], "starts": {"HSE06": 3, "r²SCAN": 11}, "largest_force_ev_per_angstrom": 0.033, "relaxed_positions_of_atoms_that_moved_over_0.15_angstrom": {"O29": [9.7, 6.47, 6.38], "O48": [6.9, 4.32, 7.25]}}, {"charge": "−1", "unpaired_electrons": 0, "carriers": "some trapped elsewhere in the film", "lowest_of_the_charges_tried_at_fermi_levels": "above 4.61 eV", "formation_energy_in_hse06_ev": 9.63, "formation_energy_in_r2scan_ev": 9.03, "correction_included_in_hse06_ev": 0.16, "bonds_of_the_added_H": "Zr at 2.08, Zr at 2.12, Zr at 2.25 Å", "trapped_pairs": [{"what": "a pair of electrons", "mainly_on": [{"atom": "Zr99", "share": 0.25, "from_the_added_atom_angstrom": 5.0, "bonds": "O at 2.07, O at 2.11, O at 2.13, O at 2.16, O at 2.17, O at 2.19 Å"}, {"atom": "Zr73", "share": 0.24, "from_the_added_atom_angstrom": 5.5, "bonds": "O at 2.02, O at 2.09, O at 2.23, O at 2.24, O at 2.30, O at 2.33 Å"}, {"atom": "Zr75", "share": 0.15, "from_the_added_atom_angstrom": 4.3, "bonds": "O at 2.04, O at 2.05, O at 2.06, O at 2.07, O at 2.23 Å"}]}], "other_minima": [{"uncorrected_energy_over_this_in_hse06_ev": 0.24, "unpaired_electrons": 2}], "unpaired_electrons_tried_in_either_method": [0, 2], "starts": {"HSE06": 2, "r²SCAN": 16}, "largest_force_ev_per_angstrom": 0.027, "relaxed_positions_of_atoms_that_moved_over_0.15_angstrom": {"O29": [9.74, 6.49, 6.36], "O47": [7.45, 1.81, 7.03], "O48": [6.84, 4.33, 7.25], "O60": [8.71, 4.89, 9.72], "Zr73": [9.63, 6.47, 8.45], "Zr75": [8.18, 3.23, 8.33], "Zr88": [5.35, 5.6, 7.49]}}]}